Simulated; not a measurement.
{"formula": "Sc4CoNi2Zn", "space_group": "R-3m", "property": "magnetocrystalline anisotropy and orbital moments", "method": {"name": "r²SCAN with spin–orbit coupling, in the projected form, by second variation, summed by tetrahedra", "program": "dft", "known_error": "On 20 ferromagnetic metals in our tests, given their measured structures and orders, it had the measured easy direction for 16 and the anisotropy constant within a factor of two for 10, but another order can reverse its sign. r²SCAN has no unique form for spins that can tilt. On 60 random magnets with small cells, in the DFT code but with smearing, older PAW data and coarser k-meshes, the spin–orbit part in its multicollinear form, which we trust less, differed from the projected form's by a median of 21%, and had the other sign for 6. In the projected form, second variation came within 10% of self-consistent runs for 56 of the 58 of those that had both."}, "notes": ["The anisotropy is for 0 K, and includes the dipolar energy. We haven't tested the orbital moments against measurements.", "An element's sites are numbered as they come in the structure.", "The remaining notes are on the crystal's structure and ground state.", "r²SCAN puts the magnetic metals Cr, Fe and Co too low in energy beside many of their compounds, so one that has been made can seem unstable, most of all where that element is among its competing phases.", "r²SCAN can give a metal moments that are too large, or that the real one lacks, and can choose the wrong order."], "structure": {"cell": {"a": 4.519, "c": 22.206}, "sites": [["Sc", "6c", 0, 0, 0.121], ["Sc", "6c", 0, 0, 0.3718], ["Co", "3a", 0, 0, 0], ["Ni", "6c", 0, 0, 0.2503], ["Zn", "3b", 0, 0, 0.5]], "relaxed_in": "r²SCAN", "starting_structure": "a calculated one from the Alexandria database"}, "values": {"anisotropy_constant_MJ_per_m3": 0.027, "anisotropy_energy_meV_per_magnetic_atom": 0.022, "easy_axis": "c", "direction_is_clear_of_the_k_point_error": true, "orbital_moments_μB": {"spins along c": {"Sc1": -0.006, "Sc2": -0.007, "Co": 0.046, "Ni": 0.033}, "spins along a": {"Sc1": -0.002, "Sc2": -0.005, "Co": 0.047, "Ni": 0.032}}}, "ground_state": {"method": "r²SCAN", "program": "dft", "energy_above_hull_meV_per_atom": 25, "magnetic_order": "antiferromagnetic"}, "notes_on_the_results": {"notes": ["In the calculated order, spins are parallel out to 7.83 Å, and opposed in all of the Co–Co pairs at 7.85 Å and in none at 9.04 Å. The real crystal's pattern can be another.", "Spin–orbit coupling is added to the collinear state by second variation. In r²SCAN the spin moments within atomic spheres are Sc1 ±0.06, Sc2 ±0.12, Co ±1.39, Ni ±0.50 μB. The magnetic atoms are taken to be those of Co.", "The easy axis is c. Spins at right angles to it, along a, cost 0.0221 meV per magnetic atom more, so K = 0.0271 MJ/m³, to within about 0.0009 from the k-points and how they are summed.", "In meV per magnetic atom, the energy along a less that along c is made of +0.0270 from spin–orbit coupling in second variation with smearing, +0.0015 from removing the smearing and −0.0064 from the dipolar fields between the atoms (without a sample's shape). Half the change in each element's spin–orbit energy is Sc −0.0091, Co +0.0065, Ni +0.0147, Zn +0.0148. That splits what two elements cause together equally between them, and would add up to the first part if second order were exact.", "Orbital moments are means over a site's atoms, projected on orthogonalised (Löwdin) atomic orbitals, in second variation, and positive where parallel to the atom's spin.", "The dipolar part is summed over the spin density of the run without spin–orbit coupling. It leaves out each atom's field on itself, taking an atom to be all the points that lie nearest to it. With touching spheres as the atoms, it would be −0.0065 meV per magnetic atom, in place of −0.0064.", "In its projected form, r²SCAN sees the spin density only along the direction that is being tested, so a tilt of the spins away from that direction has no exchange field.", "The finest k-mesh has 1,024 points. The directions' energies are summed on it by tetrahedra, which have no smearing but converge more slowly with the k-mesh. The density, the spin and orbital moments and the elements' shares have a Gaussian smearing of 0.1 eV. The PAW data and the cutoff, of 561 eV, are the defaults of the DFT code."]}, "run_times": {"this_property": ["r²SCAN single point (16 atoms, 128 k-points, spin-polarised): 56 s on 4 vCPUs (Intel Xeon).", "NumPy and SciPy, dipolar sum over the spin density: 15 s on 4 vCPUs (Intel Xeon).", "r²SCAN single point with force-theorem magnetic anisotropy, continued from the converged state, 2 runs (16 atoms, 128 k-points, spin-polarised): 1.9 min and 6.0 min (1,024-point k-mesh for the non-self-consistent bands) on 4 vCPUs (Intel Xeon).", "Together these used 37 vCPU-minutes."]}}